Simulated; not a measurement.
{"formula": "Zr5FeSb3", "space_group": "P6_3/mcm", "property": "Bader charges", "method": {"name": "r²SCAN, with Bader's analysis of the density", "program": "our DFT code", "known_error": "In our tests on over 100 crystals, our DFT code's and VASP's mean charges of an element differed by 0.01 e in the median, and by about 0.3 e at most, in perchlorates, where our DFT code's match a calculation with all the electrons."}, "notes": ["Sites are numbered by element in the order of the structure's list, and are given only where an element's atoms differ by 0.05 e or more.", "A Bader charge is not an oxidation state: in a salt it's usually smaller, and in an alloy it also counts how the atoms share the space.", "Our own script averages the atoms' charges, and gives any maximum of the density on a bond between two like atoms of a non-metal or metalloid to those atoms.", "Electrons between the atoms, as in an electride, count as an atom's unless the density has a maximum there.", "The values leave out spin–orbit coupling.", "The remaining notes are on the crystal's structure and ground state.", "r²SCAN puts the magnetic metals Cr, Fe and Co too low in energy beside many of their compounds, so one that has been made can seem unstable, most of all where that element is among its competing phases.", "A non-collinear magnetic order, of which none was calculated, may be lower.", "r²SCAN can give a metal moments that are too large, or that the real one lacks, and can choose the wrong order."], "caution": "The crystal's structure or ground state is in some doubt; see the notes after the results.", "values": {"mean_charges_e": {"Zr": 1.13, "Fe": -1.02, "Sb": -1.55}, "charges_of_unlike_sites_e": {"Zr1": 0.94, "Zr2": 1.26}, "mean_basin_volumes_Å3": {"Zr": 16.4, "Fe": 18.4, "Sb": 29.2}}, "structure": {"cell": {"a": 8.648, "c": 5.8}, "sites": [["Zr", "4d", "1/3", "2/3", 0], ["Zr", "6g", 0.2626, 0, 0.25], ["Fe", "2b", 0, 0, 0], ["Sb", "6g", 0.615, 0, 0.25]], "relaxed_in": "r²SCAN", "starting_structure": "a calculated one from the Materials Project"}, "ground_state": {"method": "r²SCAN", "program": "our DFT code", "energy_above_hull_meV_per_atom": 19, "magnetic_order": "antiferromagnetic"}, "notes_on_the_results": {"notes": ["The remaining notes are on the crystal's structure and ground state.", "In its magnetic order, a distortion shifts atoms by up to 0.08 Å, which is averaged out in the structure that is given."]}, "run_times": {"this_property": ["Our DFT code, r²SCAN single point with Bader charges (36 atoms, 180 k-points, spin-polarised): 5.7 min on 16 vCPUs (AMD EPYC)."]}}